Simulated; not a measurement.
{"formula": "Nd5As2O10Cl", "space_group": "C2/m", "property": "phonon spectrum", "method": {"name": "harmonic phonons by finite displacements in r²SCAN", "program": "Our DFT code for the forces and phonopy 4.13 for the interpolation, with our own scripts for the force constants and sums", "known_error": "In our tests of r²SCAN, 11 of 136 crystals with a measured structure had an imaginary mode, and in 7 crystals whose lowest mode was at 20i to 73i cm⁻¹, VASP's lay within 9 cm⁻¹ of it."}, "notes": ["The force constants are from frozen waves at 6 distinct wavevectors, on a superlattice that is at least 11 Å across.", "The LO–TO splitting is from Born charges and ε∞ found by perturbation theory in our DFT code with r²SCAN.", "The optical frequencies at Γ are without the shift of the longitudinal modes.", "The zone's boundary is listed only where a wave doubles the cell.", "The dispersion's lines are in the reciprocal axes of the conventional cell, and run from Γ up to the wave that doubles the primitive cell. A point with * is interpolated, which is least sure for the lowest branches, and can make a real mode imaginary. At ζ = 0 the longitudinal modes have their shift for that direction.", "A negative frequency is an imaginary one.", "Wavevectors q are in the reciprocal axes of the conventional cell.", "Our tests of these vibrations against measurement had no crystal with a partly filled 4f shell in the core.", "The remaining notes are on the crystal's structure and ground state.", "Nd is calculated as trivalent, with its 4f electrons held in the core, so their moment and levels are left out. Its PAW file is pslibrary's, regenerated with an added f projector that was set by agreement with VASP.", "The gap in r²SCAN is usually too narrow, but the 4f levels that are left out, above all Pr's and Tb's, can really lie inside a wide gap, and make the real one narrower still."], "caution": "Some of these results are doubtful; see the notes after them.", "values": {"has_imaginary_modes": true, "most_imaginary_frequency_cm-1": -35, "most_imaginary_at": "q = (1/2, 1/2, 0)", "highest_frequency_cm-1": 766, "optical_frequencies_at_gamma_cm-1": [45, 46, 85, 95, 108, 110, 113, 116, 137, 140, 144, 150, 154, 160, 162, 178, 179, 197, 200, 204, 204, 213, 214, 247, 256, 262, 267, 299, 314, 324, 333, 335, 335, 369, 372, 384, 396, 401, 424, 438, 457, 481, 518, 547, 553, 556, 565, 615, 643, 723, 756], "highest_longitudinal_frequency_at_gamma_cm-1": 765, "frequencies_at_zone_boundary_cm-1": {"q = (1/2, 1/2, 0)": [-35, 68, 71, 82, 89, 89, 92, 98, 112, 113, 126, 129, 137, 140, 144, 148, 153, 174, 181, 184, 191, 199, 200, 206, 216, 228, 246, 257, 259, 305, 315, 330, 336, 354, 363, 371, 375, 395, 407, 411, 412, 433, 436, 477, 481, 486, 511, 530, 605, 610, 625, 664, 736, 736], "q = (1/2, 1/2, 1/2)": [-28, 61, 80, 83, 84, 92, 96, 98, 107, 110, 117, 122, 136, 140, 146, 150, 168, 175, 180, 185, 186, 196, 197, 206, 224, 226, 237, 244, 267, 308, 321, 330, 333, 355, 361, 375, 375, 395, 406, 411, 411, 430, 434, 478, 480, 488, 516, 528, 604, 607, 631, 656, 735, 738], "q = (1, 0, 1/2)": [24, 42, 63, 73, 74, 75, 107, 113, 120, 121, 122, 124, 125, 133, 139, 140, 143, 172, 173, 175, 194, 195, 208, 210, 222, 228, 253, 257, 258, 277, 305, 313, 320, 332, 343, 354, 367, 369, 386, 407, 415, 432, 436, 474, 488, 509, 537, 560, 562, 566, 665, 680, 746, 752], "q = (0, 0, 1/2)": [25, 41, 42, 55, 74, 78, 84, 104, 109, 111, 127, 127, 137, 144, 149, 151, 159, 159, 170, 197, 197, 199, 207, 210, 218, 221, 231, 262, 270, 276, 299, 312, 324, 325, 328, 339, 371, 373, 395, 398, 411, 437, 448, 467, 519, 542, 546, 558, 559, 563, 638, 641, 736, 755], "q = (1, 0, 0)": [27, 38, 62, 67, 68, 83, 99, 107, 112, 122, 123, 129, 129, 138, 138, 146, 151, 171, 185, 186, 189, 198, 205, 211, 215, 231, 236, 246, 249, 271, 308, 317, 319, 330, 344, 349, 365, 380, 389, 390, 414, 433, 444, 472, 492, 517, 546, 559, 560, 566, 648, 695, 744, 754]}, "dispersion_cm-1": {"(ζ, 0, 0)": {"ζ = 0": [0, 0, 0, 45, 52, 85, 95, 110, 111, 114, 116, 137, 140, 144, 153, 154, 160, 162, 178, 182, 197, 200, 204, 204, 213, 223, 247, 256, 262, 297, 299, 314, 324, 333, 335, 369, 372, 377, 384, 396, 414, 438, 438, 457, 503, 518, 547, 553, 556, 565, 643, 686, 750, 756], "ζ = 1/2*": [29, 35, 45, 49, 79, 91, 91, 104, 110, 114, 125, 129, 131, 138, 139, 151, 157, 167, 175, 187, 192, 203, 205, 214, 217, 218, 242, 243, 268, 279, 301, 315, 322, 332, 339, 356, 374, 383, 384, 391, 417, 434, 437, 466, 501, 514, 548, 556, 558, 566, 644, 690, 749, 754], "ζ = 1": [27, 38, 62, 67, 68, 83, 99, 107, 112, 122, 123, 129, 129, 138, 138, 146, 151, 171, 185, 186, 189, 198, 205, 211, 215, 231, 236, 246, 249, 271, 308, 317, 319, 330, 344, 349, 365, 380, 389, 390, 414, 433, 444, 472, 492, 517, 546, 559, 560, 566, 648, 695, 744, 754]}, "(0, ζ, 0)": {"ζ = 0": [0, 0, 0, 46, 75, 85, 95, 108, 110, 113, 116, 137, 141, 144, 150, 154, 160, 163, 178, 179, 197, 200, 204, 204, 213, 214, 247, 259, 262, 267, 310, 317, 324, 333, 335, 369, 372, 383, 384, 401, 424, 438, 440, 457, 481, 518, 547, 553, 565, 615, 643, 652, 723, 756], "ζ = 1/2*": [-34, 61, 76, 82, 90, 96, 101, 104, 108, 109, 115, 127, 128, 132, 142, 153, 164, 171, 184, 187, 195, 197, 199, 203, 217, 227, 242, 249, 260, 304, 313, 331, 353, 353, 363, 366, 378, 388, 401, 412, 415, 431, 434, 468, 483, 506, 509, 523, 605, 611, 623, 669, 732, 736], "ζ = 1": [27, 38, 62, 67, 68, 83, 99, 107, 112, 122, 123, 129, 129, 138, 138, 146, 151, 171, 185, 186, 189, 198, 205, 211, 215, 231, 236, 246, 249, 271, 308, 317, 319, 330, 344, 349, 365, 380, 389, 390, 414, 433, 444, 472, 492, 517, 546, 559, 560, 566, 648, 695, 744, 754]}, "(0, 0, ζ)": {"ζ = 0": [0, 0, 0, 45, 67, 85, 95, 108, 110, 115, 116, 137, 140, 144, 150, 154, 160, 162, 178, 189, 200, 204, 204, 204, 213, 221, 247, 256, 262, 284, 299, 314, 324, 333, 335, 338, 369, 372, 384, 396, 413, 438, 456, 457, 518, 543, 552, 553, 556, 565, 636, 643, 735, 756], "ζ = 1/4*": [16, 26, 45, 45, 65, 84, 84, 107, 110, 116, 119, 130, 142, 147, 149, 152, 159, 166, 166, 194, 201, 202, 204, 208, 215, 218, 241, 253, 273, 279, 299, 313, 324, 328, 332, 338, 370, 372, 390, 397, 412, 437, 450, 464, 519, 542, 548, 557, 557, 564, 637, 642, 735, 756], "ζ = 1/2": [25, 41, 42, 55, 74, 78, 84, 104, 109, 111, 127, 127, 137, 144, 149, 151, 159, 159, 170, 197, 197, 199, 207, 210, 218, 221, 231, 262, 270, 276, 299, 312, 324, 325, 328, 339, 371, 373, 395, 398, 411, 437, 448, 467, 519, 542, 546, 558, 559, 563, 638, 641, 736, 755]}}, "density_of_states": {"bin_width_cm-1": 40, "percent_of_modes": [1, 5, 12, 11, 10, 9, 6, 4, 7, 7, 6, 3, 4, 3, 2, 2, 2, 0, 4, 0], "percent_imaginary": 0.8}, "mean_frequency_cm-1": null, "zero_point_energy_meV_per_atom": null, "vibrational_entropy_J_per_K_mol_atoms": null, "isochoric_heat_capacity_J_per_K_mol_atoms": null}, "structure": {"cell": {"a": 12.483, "b": 5.695, "c": 9.069, "beta": 116.65}, "sites": [["Nd", "2a", 0, 0, 0], ["Nd", "4i", 0.2525, 0, 0.8703], ["Nd", "4i", 0.5015, 0, 0.2936], ["As", "4i", 0.2159, 0, 0.3911], ["O", "4i", 0.3587, 0, 0.3962], ["O", "8j", 0.1199, 0.2536, 0.9153], ["O", "8j", 0.1424, 0.2333, 0.2474], ["Cl", "2c", 0, 0, 0.5]], "relaxed_in": "r²SCAN", "starting_structure": "a calculated one from the Materials Project"}, "ground_state": {"method": "r²SCAN", "program": "our DFT code", "energy_above_hull_meV_per_atom": 0, "magnetic_order_without_4f_moments": "none"}, "notes_on_the_results": {"notes": ["There are imaginary modes at 2 of the 6 wavevectors that were calculated. The lowest calculated mode is 35i cm⁻¹ at q = (1/2, 1/2, 0). It has 81% of its kinetic energy on Cl and 11% on Nd. Cl moves furthest. So the crystal would distort at 0 K, unless zero-point motion prevents it. Heat can make such a structure stable, which harmonic phonons can't show.", "The sums over the modes don't count as values, since they need every mode to be real. With every imaginary mode, which is 0.8% of all, taken as a real one of the same size, the sums over the zone give a mean frequency of 295 cm⁻¹, a zero-point energy of 54.9 meV per atom, and at 298 K an entropy of 24.7 and a heat capacity of 20.5 J/(K·mol of atoms). The lowest gap in the spectrum runs from 696 to 723 cm⁻¹."]}, "run_times": {"this_property": ["Our DFT code, r²SCAN single point, 37 runs (18 atoms, 48 k-points): 24 to 52 s each on 4 vCPUs (AMD EPYC), summing to 24 min.", "Our DFT code, r²SCAN single point, 108 runs (36 atoms, 24 k-points): 19 to 33 s each on 16 vCPUs, summing to 46 min.", "Our DFT code, r²SCAN DFPT permittivity and Born charges with their ground state (18 atoms, 36 k-points, 96-point k-mesh for the field's response in a reduced basis): 3.5 min on 16 vCPUs (AMD EPYC).", "phonopy, phonon spectrum and thermal properties from given force constants (18 atoms): 9 s on 4 vCPUs (AMD EPYC).", "phonopy, phonon density of states from given force constants (18 atoms): 5 s on 4 vCPUs (AMD EPYC).", "phonopy, phonon dispersion from given force constants (18 atoms): 2 s on 4 vCPUs (AMD EPYC).", "Together these used 15 vCPU-hours."]}}